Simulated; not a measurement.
{"property": "adsorption energy", "adsorbate": "C5Me5H", "adsorbate_name": "pentamethylcyclopentadiene", "adsorbate_formula": "C10H16", "surface": "α-cristobalite SiO₂(101) with 4.9 single silanols per nm²", "series": ["Adsorption of the cyclopentadienes on α-cristobalite SiO₂(101) with 4.9 single silanols per nm², changing the alkyl groups", "Adsorption of C5Me5H on the metals, nitrides and oxides that meet in selective deposition, changing the surface"], "definition": "The energy of the slab with one adsorbate, less those of the relaxed clean slab and the free adsorbate, so that a negative one means binding. It has no zero-point, thermal or spin–orbit term.", "method": "Plane-wave PAW DFT, with a dipole correction and Gaussian smearing of 0.01 eV, extrapolated to none. r²SCAN+rVV10 relaxed the slabs at a cutoff of 570 eV with the Γ point. rev-vdW-DF2, RPBE-D3, HSE06-D3 and ωB97M-V are self-consistent single points on those structures, at 510 eV (570 for ωB97M-V). D3 is the dftd3 library's, with zero damping for RPBE and Becke–Johnson damping for HSE06. The free adsorbate is in a box, at Γ, relaxed from a conformer that the learned potential OrbMol chose. The DFT code's cutoffs are the middle of a smooth edge, and its single points have its search for lower electronic states. The slab's runs have no spin, and that with the adsorbate was tested for a magnetic state.", "slab": "The slab was cut from the bulk crystal, with two sheets of tetrahedra. Its lowest layers are held at the bulk's places, and their cut bonds are capped with H. Its top was annealed with the learned potential PET-MAD-S 1.6, and r²SCAN+rVV10 then chose among several forms. Its cell has 64 O, 32 Si and 16 H, and one adsorbate on one side, which is 0.61 per nm².", "search": "The learned potential PET-MAD with D3 and another learned potential proposed poses from 240 starts and 54 further moves. DFT took a few steps in 10 trials, and went on to relax 4. The search was for the whole molecule, and didn't look for its reactions, whose products may lie much lower. Starts were put in contact, so a barrier may lie between the gas and a structure here.", "known_errors": "Against 14 measured energies of small molecules on hydroxylated silica, r²SCAN+rVV10 failed our check. It missed them by 0.51 eV on average (95% of their mean), mostly binding too strongly, and changes between like cases by 0.30 eV (326%). The other methods' errors in the energies were 83% in rev-vdW-DF2, 78% in RPBE-D3, 101% in HSE06-D3 and 93% in ωB97M-V. All but one of those cases set a powder against the best site of a small patch of glass, which has deep hollows and strained Si. They leave out additions across a Si–O bond, by a rule made after the first results. On quartz, the one crystal, r²SCAN+rVV10's error was 5%. In 76 adsorptions of molecules on silicon and, less often, its oxide and nitride, mostly weak ones, the mean differences from our values corrected to CCSD(T) were 8% (0.05 eV) for r²SCAN+rVV10, 10% for rev-vdW-DF2, 12% for ωB97M-V, 15% for RPBE-D3 and 17% for HSE06-D3. In 70 random cases, two searches that were at least as thorough as this one differed by over 0.05 eV in five (by up to 1.2 eV, or about 50%), and in a sixth only one of them found a minimum with the molecule whole. So a lower structure is missed in a few per cent or more. In 25 cases, 1.3 to 2 times the area moved the energy by 0.02 eV on average (1%), and 0.19 at most. In 27 cases on nine crystalline faces, a slab half as thick again moved it by 0.01 eV on average (1%) and 0.08 at most, but on rutile TiO₂(110) the thickness moved it by up to 0.3 eV (12%).", "adsorption_energy_eV": {"r²SCAN+rVV10": -0.86, "rev-vdW-DF2": -0.79, "RPBE-D3": -0.84, "HSE06-D3": -0.92, "ωB97M-V": -0.87}, "agreement": "The 5 functionals agree on the sign. They span 0.13 eV, or 15% of r²SCAN+rVV10's value.", "log10_of_the_desorption_rate_per_s": {"about": "Only an estimate, which takes the binding energy for the barrier. Its prefactor of 1e16 per second is assumed, and could be off by two or three powers of ten. Each 0.1 eV of error in the energy is about another, and r²SCAN+rVV10 mostly binds too strongly, so the true rate is probably higher, and may lie outside the range. A reaction may come first.", "150 °C": {"r²SCAN+rVV10": 6, "range_over_the_functionals": [5, 7]}, "300 °C": {"r²SCAN+rVV10": 8, "range_over_the_functionals": [8, 9]}}, "in_r²SCAN+rVV10": {"geometry": {"about": "A bond here is a distance within 0.4 Å of the sum of two covalent radii, or 0.3 Å with H.", "binding": "No atom of it is within bonding distance of the surface, and it has no ordinary hydrogen bond.", "pair_that_comes_nearest_to_a_bond_ang": {"adsorbate C to surface H": 2.01}, "height_of_its_lowest_C_over_the_outermost_O_ang": 1.5, "largest_move_in_the_slab_but_for_H_ang": {"O": 0.28}, "shortest_distance_to_its_periodic_images_ang": 6.52}, "parts_of_the_energy_eV": {"straining_the_slab": 0.1, "straining_the_adsorbate": 0.01, "joining_the_two_in_those_shapes": -0.97}, "rVV10's_term_within_the_whole_eV": -0.44, "bader_charges_e": {"net_on_the_adsorbate's_atoms": 0.07}, "dipole_of_the_free_adsorbate_debye": 0.09, "shift_of_the_vacuum_level_on_adsorption_eV": -0.25, "structure": {"about": "In Å, from the slab's nearest atom, with z along the outward normal.", "cell_ang": [[12.857, 0.0, 0.0], [-2.052, 12.692, 0.0], [0.0, 0.0, 29.0]], "adsorbate": ["C -2.09 0.12 1.67", "C -0.88 -0.74 1.69", "C 0.41 -0.37 1.93", "C 0.97 0.97 2.25", "C 1.28 -1.60 1.81", "C 2.14 -1.85 3.06", "C 0.31 -2.70 1.49", "C 0.76 -4.11 1.32", "C -0.93 -2.19 1.41", "C -2.21 -2.88 1.09", "H -1.85 1.18 1.81", "H -2.64 0.02 0.73", "H -2.79 -0.17 2.46", "H 0.22 1.76 2.15", "H 1.35 1.01 3.27", "H 1.81 1.21 1.59", "H 1.96 -1.47 0.96", "H 1.50 -2.00 3.93", "H 2.80 -1.01 3.25", "H 2.75 -2.75 2.93", "H 1.54 -4.19 0.55", "H -0.05 -4.77 1.04", "H 1.20 -4.50 2.25", "H -2.08 -3.96 1.03", "H -2.98 -2.68 1.83", "H -2.61 -2.54 0.13"], "nearest_atoms_of_the_slab": ["H 0.00 0.00 0.00", "H 3.64 -0.52 -0.35", "O -1.92 -5.99 -0.44", "H 0.05 2.59 -0.40", "O -4.04 -1.04 -1.75", "O 3.71 0.44 -0.36", "O -0.35 -4.21 -1.76", "O 0.10 0.43 -0.88", "O 3.93 -2.91 -0.73", "O -2.93 -4.38 -2.19", "H -5.34 -3.68 -0.32", "H -1.63 -6.91 -0.38", "O 2.17 -3.98 -2.42", "O -5.65 -2.77 -0.42", "O -0.24 3.52 -0.44", "Si -1.60 -5.23 -1.85", "H -2.53 3.37 -0.44", "O -2.89 1.31 -2.31", "O -1.55 -0.89 -2.57", "Si -5.32 -2.04 -1.84", "O 0.79 -1.82 -2.21", "H -4.27 -6.14 -0.42", "Si 0.70 -3.37 -2.66", "H 4.84 -2.90 -0.39", "Si -3.02 -0.25 -2.72", "Si 3.72 -3.62 -2.19", "O -3.44 3.41 -0.76"]}}, "orbital_levels_from_the_vacuum_eV": {"about": "A thin slab's edges differ from a thick crystal's, and may be those of either face. An empty level within 1.2 eV of the vacuum is left out.", "r²SCAN+rVV10": {"clean_slab_over_the_whole_zone": {"highest_filled": -8.31, "lowest_empty": -1.59}, "free_adsorbate": {"highest_filled": -4.58}, "with_the_adsorbate_on_the_mesh": {"highest_filled": -5.02, "lowest_empty": -1.38, "shares_of_those_on_the_adsorbate": [0.95, 0.26]}}, "HSE06": {"clean_slab_over_the_whole_zone": {"highest_filled": -9.17, "lowest_empty": -1.4}, "free_adsorbate": {"highest_filled": -5.08}, "with_the_adsorbate_on_the_mesh": {"highest_filled": -5.49, "shares_of_those_on_the_adsorbate": [0.95]}}}, "runs_below": "They are those on the slab with its adsorbate, and any that ran out of memory. The references' had like inputs, and are left out with their warnings. The first steps were stopped after six on purpose, which the DFT code can call a failure.", "run_times": ["relaxations with a learned potential, and not DFT (138 atoms): 55 s on one shared H100.", "search for poses with the learned potential PET-MAD-S 1.6.0 and D3 (138 atoms): 2,165 s on 16 vCPUs (AMD EPYC).", "r²SCAN+rVV10 first steps from several poses in the DFT code, 3 runs (138 atoms): 185 to 380 s each on 8 vCPUs (AMD EPYC).", "r²SCAN+rVV10 relaxation, 4 runs (138 atoms): 203 to 447 s each on 8 vCPUs (AMD EPYC, Intel Xeon).", "r²SCAN+rVV10 single point, 2 runs (138 atoms): 233 to 404 s each on 8 vCPUs (AMD EPYC).", "rev-vdW-DF2 and RPBE single points (138 atoms): 54 s on 8 vCPUs (AMD EPYC).", "HSE06 single point (138 atoms): 13 s on one H200.", "ωB97M-V single point (138 atoms): 19 s on one H200."]}